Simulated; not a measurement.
{"formula": "ScFe6In6", "space_group": "Immm", "property": "relaxed structure and formation energy", "method": {"name": "r²SCAN", "program": "dft", "known_error": "On magnetic metals in our tests, it missed measured formation enthalpies by 0.08 eV per atom and volumes by 2% on average. Its competing phases and elements may have used any of our builds. Put on one zero, their energies agreed within 0.13 meV per atom in nine of ten, but about one magnetic run in fifty ended in another state."}, "notes": ["A learned potential took the relaxation's first steps, and DFT finished it. No distortion of lower symmetry was looked for, except any that an order of spins or orbitals brings, so the crystal may be unstable against one.", "The hull is built from a list of measured and predicted phases of these elements, in the same method. Most of those were relaxed by a learned potential and then loosely by DFT, which in a few left the potential's cell as it was.", "In our tests the cohesive energies of 22 transition metals missed by 0.4 eV per atom on average, and a compound carries its elements' errors in proportion.", "The states at the Fermi level are averaged over about 0.1 eV.", "A label such as Fe1 counts that element's sites, in the structure's order.", "The formation energy is relative to hcp Sc (ferromagnetic in r²SCAN, unlike the real metal; the moments lower that metal by about 40 meV per Sc atom), ferromagnetic bcc Fe and tetragonal In.", "Our list of phases has no other structure of this formula, so none was compared.", "r²SCAN puts the magnetic metals Cr, Fe and Co too low in energy beside many of their compounds, so one that has been made can seem unstable, most of all where that element is among its competing phases. In our tests, the formation energies of CoSb, Co₂P, Zr₂Co, HfCo₂, FeGe, FeSi and Cr₃Si lay about 0.1 to 0.2 eV per atom above measured ones, but those of Pt's alloys with Cr or Fe (CrPt₃, FePt, FePt₃ and Fe₃Pt) lay about as far below.", "r²SCAN can give a metal moments that are too large, or that the real one lacks, and can choose the wrong order."], "values": {"formation_energy_eV_per_atom": -0.039, "energy_above_hull_meV_per_atom": 87, "cohesive_energy_eV_per_atom": 3.61, "band_gap_eV": 0.0, "states_at_fermi_level_per_eV_per_atom": 0.59, "unenhanced_sommerfeld_coefficient_mJ_per_K2_per_mol_of_atoms": 1.4, "density_g_per_cm3": 7.94, "volume_Å3_per_atom": 17.19, "magnetic_order": "ferromagnetic", "kind_of_order_is_decided_in_this_method": true, "net_moment_μB_per_formula_unit": 14.81, "dimensions_of_bonding": 3, "is_polar": false, "nearest_neighbours_Å": {"Fe–Fe": 2.63, "Fe–In": 2.72, "Sc–In": 2.99}, "neighbours": {"Sc": "8 In (2 at 2.99 and 6 at 3.08 Å) and 12 Fe (4 at 3.47 and 8 at 3.51 Å)", "Fe1": "4 Fe at 2.63 Å, 6 In (2 at 2.74, 2 at 2.75 and 2 at 2.81 Å) and 2 Sc at 3.47 Å [distorted icosahedron]", "Fe2": "4 Fe (2 at 2.63 and 2 at 2.64 Å) and 6 In (2 at 2.72, 2 at 2.76 and 2 at 2.79 Å)", "In1": "6 Fe (4 at 2.79 and 2 at 2.81 Å), 7 In (1 at 2.95, 2 at 3.04 and 4 at 3.45 Å) and 1 Sc at 3.08 Å", "In2": "6 Fe (2 at 2.75 and 4 at 2.76 Å), 5 In (2 at 3.04, 1 at 3.17 and 2 at 3.40 Å) and 2 Sc at 3.08 Å", "In3": "6 Fe (4 at 2.72 and 2 at 2.74 Å), 1 Sc at 2.99 Å and 7 In (1 at 3.31, 2 at 3.40 and 4 at 3.45 Å)"}, "lowest_mixture_of_other_formulas": [{"formula": "Fe", "share_of_atoms": 0.462}, {"formula": "Sc2In9", "space_group": "P-3m1", "share_of_atoms": 0.423, "formation_energy_eV_per_atom": -0.297, "structure_is_from": "our own calculations"}, {"formula": "In", "share_of_atoms": 0.115}], "energy_above_that_mixture_meV_per_atom": 87}, "structure": {"cell": {"a": 5.28, "b": 9.117, "c": 9.284}, "sites": [["Sc", "2a", 0, 0, 0], ["Fe", "4j", 0.5, 0, 0.2424], ["Fe", "8k", 0.25, 0.25, 0.25], ["In", "4g", 0, 0.3384, 0], ["In", "4h", 0, 0.3264, 0.5], ["In", "4i", 0, 0, 0.3218]], "relaxed_in": "r²SCAN", "before_relaxation": {"source": "a guess, made by putting other elements into another crystal's structure, and relaxing or resizing it with learned potentials", "space_group": "Immm", "cell": {"a": 5.282, "b": 9.109, "c": 9.234}, "sites": [["Sc", "2a", 0, 0, 0], ["Fe", "4j", 0.5, 0, 0.2436], ["Fe", "8k", 0.25, 0.25, 0.25], ["In", "4g", 0, 0.3379, 0], ["In", "4h", 0, 0.328, 0.5], ["In", "4i", 0, 0, 0.3226]]}}, "notes_on_the_results": {"notes": ["The relaxed crystal is itself among the listed phases, one built by analogy with a form of ScFe₆Al₆."]}, "run_times": {"relaxation_and_ground_state": ["The learned potential PET-OMat, first guess at the structure, which DFT may not use (13 atoms): 8 s on 4 vCPUs (AMD EPYC).", "r²SCAN single point, 4 runs (13 atoms): from 9 s (160 k-points, light settings) to 33 s (45 k-points, spin-polarised) on 4 vCPUs, summing to 70 s.", "r²SCAN single point, 15 runs (spin-polarised): from 12 s (13 atoms, 192 k-points, light settings) to 2.1 min (52 atoms, 96 k-points) on 16 vCPUs (Intel Xeon), summing to 11 min.", "r²SCAN relaxation, 5 runs (spin-polarised): from 24 s (13 atoms, 160 k-points, 5 steps) to 2.4 min (52 atoms, 40 k-points, 6 steps) on 16 vCPUs (Intel Xeon), summing to 6.1 min.", "r²SCAN single point with band energies (13 atoms, 384 k-points, bands at 228 k-points, spin-polarised): 62 s on 16 vCPUs (Intel Xeon).", "Together these used 5.0 vCPU-hours."]}}